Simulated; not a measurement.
{"formula": "Zr2As", "space_group": "Pnma", "property": "plasma frequency and Fermi velocity", "method": {"name": "r²SCAN", "program": "The DFT code and BoltzTraP2 26.3.1", "known_error": "In our tests on 28 metals, its plasma frequencies missed the measured ones by 13% in the median and were mostly too high, most of all in the magnets Fe and FeSn, at 1.7 and 2.6 times the measured."}, "notes": ["BoltzTraP2 interpolated the bands from 168 irreducible k-points. The sums over the Fermi surface are at 300 K, without spin–orbit coupling. The plasma frequency is Drude's, unscreened. All electrons are taken to have one mean free path λ, which isn't calculated. Correlations that make electrons heavier are left out."], "caution": "The crystal's structure or ground state is in some doubt; see the notes after the results.", "values": {"plasma_frequency_eV": 2.54, "rms_fermi_velocity_1e5_m_per_s": 2.58, "resistivity_times_mean_free_path_1e-16_ohm_m2": 21.1, "lowest_plasma_frequency_eV": 2.17, "highest_plasma_frequency_eV": 3.04, "resistivity_times_mean_free_path_along_best_axis_1e-16_ohm_m2": 15.2, "resistivity_times_mean_free_path_along_worst_axis_1e-16_ohm_m2": 27.6}, "structure": {"cell": {"a": 7.163, "b": 3.751, "c": 8.902}, "sites": [["Zr", "4c", 0.0382, 0.25, 0.1679], ["Zr", "4c", 0.1397, 0.25, 0.5606], ["As", "4c", 0.2535, 0.25, 0.8571]], "relaxed_in": "r²SCAN", "starting_structure": "a calculated one from the Alexandria database"}, "ground_state": {"method": "r²SCAN", "program": "dft", "energy_above_hull_meV_per_atom": 11, "magnetic_order": "none"}, "notes_on_the_results": {"notes": ["The plasma frequency is 3.04 eV along b, 2.33 along c and 2.17 along a, with a root mean square of 2.54. On their own k-mesh, these sums have 0.74 states per eV and atom at the Fermi level.", "The resistivity times λ is 15.2 × 10⁻¹⁶ Ω m² along b, 24.7 along c and 27.6 along a, with a harmonic mean of 21.1.", "The remaining notes are on the crystal's structure and ground state.", "Another structure of this formula, one built by analogy with a form of Hf₂As, in space group Pnnm, lies 9 meV per atom below the crystal."]}, "run_times": {"this_property": ["r²SCAN single point with band energies, 3 runs (12 atoms, 192 k-points): from 12 s (bands at 69 k-points) to 23 s (bands at 320 k-points) on 16 vCPUs (AMD EPYC), summing to 51 s.", "BoltzTraP2, band interpolation and Boltzmann transport, 2 runs (12 atoms, 8 bands): 2 s (168 irreducible k-points) and 3 s (69 irreducible k-points) on 4 vCPUs (AMD EPYC).", "Together these used 14 vCPU-minutes."]}}